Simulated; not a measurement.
{"formula": "Ba2LaTaO6", "space_group": "C2/m", "property": "surface energy and band edges", "of": {"face": "(0 0 1)", "termination": "half a plane of La, with O at 1.02 Å beneath it as cut"}, "method": {"name": "r²SCAN on a slab, with HSE06 for the band edges that are marked so", "program": "dft", "known_error": "In our tests on ten faces, ionisation energies were on average 0.4 eV off in HSE06 and 0.8 in r²SCAN, and up to 1.1 and 1.7 too low (MgO), and seven faces' affinities 0.3 and 0.4 eV off on average, and up to 0.9 and 1.2; the surface energy is untested."}, "notes": ["The band edges are the crystal's own, and leave out the face's states in the gap.", "The cut leaves half of one plane on each side, and a face that ends in a whole plane can have very different values.", "The slab is bare and stoichiometric. A learned potential (PET-OMat) chose its cut and starting positions, from which r²SCAN relaxed it, with its middle held. A reconstruction may have been missed.", "The values leave out spin–orbit coupling.", "The remaining notes are on the crystal's structure and ground state.", "In a wide-gap oxide of Ti, V, Nb, Ta, Mo or W, the gap in r²SCAN is typically 0 to 15% below the measured edge of absorption, by our tests."], "caution": "Some of these results are doubtful; see the notes after them.", "values": {"surface_energy_J_per_m2": 1.26, "ionisation_energy_eV": 3.21, "electron_affinity_eV": -0.92, "ionisation_energy_hse06_eV": 3.8, "electron_affinity_hse06_eV": -1.31, "gap_at_face_eV": 2.41, "empty_surface_states_below_conduction_bottom_eV": 1.72, "tensile_surface_stress_averaged_over_directions_N_per_m": 0.7, "outer_atoms_move_out_from_slab_middle_A": {"La": -0.21}}, "structure": {"cell": {"a": 10.533, "b": 6.094, "c": 6.169, "beta": 125.14}, "sites": [["Ba", "4i", 0.2479, 0, 0.7412], ["La", "2a", 0, 0, 0], ["Ta", "2d", 0, 0.5, 0.5], ["O", "4i", 0.2738, 0, 0.2023], ["O", "8j", 0.0394, 0.269, 0.3145]], "relaxed_in": "r²SCAN", "starting_structure": "a calculated one from the Materials Project", "slab": {"atoms": 80, "thickness_A": 20.2, "surface_cell": {"a": 6.08, "b": 10.55, "gamma": 90.1}}}, "ground_state": {"method": "r²SCAN", "program": "dft", "energy_above_hull_meV_per_atom": 0, "magnetic_order": "none"}, "notes_on_the_results": {"notes": ["The lowest of the face's empty states lies only 0.80 eV under the vacuum level, and so may reach well outside the face.", "The cut breaks 9.3 La–O (2.39 Å) and 6.2 Ba–O (2.70 Å) bonds per nm², besides 12.5 Ba–O (3.38 Å) contacts, for the two new faces together."]}, "run_times": {"this_property": ["The learned potential PET-OMat, first guess at the structure, which DFT may not use (10 atoms): 8 s on 4 vCPUs (Intel Xeon).", "The learned potential PET-OMat, screening and relaxations of candidate slabs, 3 runs (at most 128 atoms): from 74 s (1 face) to 7.2 min (12 faces) on 16 vCPUs, summing to 10 min.", "r²SCAN relaxation in a fixed cell, 6 runs (cell with vacuum): from 35 s (40 atoms, 6 k-points, 8 steps) to 65 s (80 atoms, 6 k-points, 9 steps) on 16 vCPUs (AMD EPYC), summing to 4.8 min.", "r²SCAN single point, 11 runs: from 15 s (10 atoms, 1,053 k-points) to 95 s (40 atoms, 81 k-points, cell with vacuum) on 16 vCPUs (AMD EPYC), summing to 6.3 min.", "r²SCAN single point, 6 runs: from 11 s (10 atoms, 80 k-points) to 36 s (40 atoms, 4 k-points, cell with vacuum) on 4 vCPUs (AMD EPYC), summing to 1.9 min.", "r²SCAN single point with band energies, 3 runs (cell with vacuum): from 58 s (60 atoms, 12 k-points, bands at 20 k-points) to 86 s (80 atoms, 8 k-points, bands at 17 k-points) on 16 vCPUs (AMD EPYC), summing to 3.6 min.", "r²SCAN single point with band energies, 2 runs (10 atoms, bands at 1 k-point): 6 s (3×3×3 k-mesh) and 7 s (48 k-points) on 4 vCPUs (AMD EPYC).", "HSE06 single point with band energies (10 atoms, 3×3×3 k-mesh, bands at 8 k-points): 17 s on 16 vCPUs (AMD EPYC).", "HSE06 single point, 3 runs (4 k-points, cell with vacuum): from 5.2 min (30 atoms) to 1.8 h (60 atoms) on 16 vCPUs (AMD EPYC), summing to 2.1 h.", "Together these used 41 vCPU-hours.", "These runs were for 4 cuts of its faces together."]}}